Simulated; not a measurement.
{"formula": "Sc3Zn7Al2", "space_group": "R-3m", "property": "magnetic ground state among collinear orders", "method": {"name": "r²SCAN", "program": "dft", "known_error": "On metals with no moment on V to Ni or in an f shell in our tests, it told rightly whether a magnet has a net moment or is an antiferromagnet in 4 of 7, gave moments to 7 of 18 that have no magnetic order, and made weak magnets' moments several times too large. Its competing phases and elements may have used any of our builds. Put on one zero, their energies agreed within 0.13 meV per atom in nine of ten, but about one magnetic run in fifty ended in another state."}, "notes": ["The moments are spins alone, and a site's is that within a sphere whose radius is about 0.4 of its atom's shortest bond.", "A label such as Sc1 counts that element's sites, in the structure's order."], "caution": "Some of these results are doubtful; see the notes after them.", "structure": {"cell": {"a": 5.221, "c": 24.937}, "sites": [["Sc", "3a", 0, 0, 0], ["Sc", "6c", 0, 0, 0.1425], ["Zn", "3b", 0, 0, 0.5], ["Zn", "18h", 0.1635, 0.8365, 0.2484], ["Al", "6c", 0, 0, 0.3344]], "relaxed_in": "r²SCAN", "starting_structure": "a calculated one from the Alexandria database"}, "values": {"magnetic_order": "antiferromagnetic", "kind_of_order_is_decided_in_this_method": false, "net_moment_μB_per_formula_unit": 0.0, "site_moments_μB": {"Sc1": [0.15, -0.15], "Sc2": [0.21, -0.21]}, "list_of_orders": [{"order": "no moments", "energy_meV_per_magnetic_atom": -1.2}, {"order": "the ground state's order (spins opposed in 1/3 of the Sc2–Sc2 pairs at 3.25 Å and 2/3 of the Sc1–Sc1 pairs at 5.22 Å)", "energy_meV_per_magnetic_atom": -0.5}, {"order": "spins opposed in 1/3 of the Sc2–Sc2 pairs at 3.25 Å (0.2 μB on only 2/3 of the Sc)", "energy_meV_per_magnetic_atom": 0.0}, {"order": "parallel spins (0.3 μB on only 2/3 of the Sc)", "energy_meV_per_magnetic_atom": 0}]}, "ground_state": {"method": "r²SCAN", "program": "dft", "energy_above_hull_meV_per_atom": 53}, "notes_on_the_results": {"notes": ["By their coarse meshes of k-points, the list's energies can be several meV off.", "The magnetic order is undecided, since the lowest states are too close to rank with confidence. One of them has a net moment of 1.3 μB per formula unit, and the values are for another. Spins are opposed in 1/3 of the Sc2–Sc2 pairs at 3.25 Å and in none of the Sc1–Sc2 pairs at 3.55 Å. DFT often gives a metal weak moments that the real one lacks, so this one's may not be real.", "This is the lowest state found from nine collinear starts. The list's distances and energies, per Sc, are from rougher runs with fewer k-points, on the structure relaxed from parallel spins. With the full k-points, and relaxed only where that promised a gain, this state lies 0.7 meV per Sc below parallel spins. Relaxing this order promised next to no gain, so its structure is the one to which the parallel start relaxed. The list leaves out further states, from +1.4 up."]}}